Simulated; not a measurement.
{"formula": "Ba2Pd3Ga2", "space_group": "C2/m", "property": "relaxed structure and formation energy", "method": {"name": "r²SCAN", "program": "dft", "known_error": "On alloys and other crystals with few anions or none in our tests, it missed measured formation enthalpies by 0.05 eV per atom and volumes by 1.5% on average. Its competing phases and elements may have used any of our builds. Put on one zero, their energies agreed within 0.13 meV per atom in nine of ten, but about one magnetic run in fifty ended in another state."}, "notes": ["A learned potential took the relaxation's first steps, and DFT finished it. No distortion of lower symmetry was looked for, except any that an order of spins or orbitals brings, so the crystal may be unstable against one.", "The hull is built from a list of measured and predicted phases of these elements, in the same method. Most of those were relaxed by a learned potential and then loosely by DFT, which in a few left the potential's cell as it was.", "In our tests the cohesive energies of 22 transition metals missed by 0.4 eV per atom on average, and a compound carries its elements' errors in proportion.", "The states at the Fermi level are averaged over about 0.1 eV.", "A label such as Pd1 counts that element's sites, in the structure's order.", "The formation energy is relative to bcc Ba, fcc Pd (ferromagnetic in r²SCAN, unlike the real metal; the moments lower that metal by about 10 meV per Pd atom) and α-Ga.", "Our list of phases has no other structure of this formula, so none was compared."], "values": {"formation_energy_eV_per_atom": -0.624, "energy_above_hull_meV_per_atom": 97, "cohesive_energy_eV_per_atom": 3.77, "band_gap_eV": 0.0, "states_at_fermi_level_per_eV_per_atom": 0.58, "unenhanced_sommerfeld_coefficient_mJ_per_K2_per_mol_of_atoms": 1.37, "density_g_per_cm3": 7.26, "volume_Å3_per_atom": 23.97, "magnetic_order": "none", "dimensions_of_bonding": 3, "is_polar": false, "nearest_neighbours_Å": {"Pd–Ga": 2.51, "Ba–Pd": 3.27}, "neighbours": {"Ba": "8 Pd at 3.27 to 3.99 Å, 5 Ga at 3.36 to 3.92 Å and 5 Ba (1 at 3.66 and 4 at 4.11 Å)", "Pd1": "4 Ga at 2.65 Å, 2 Pd at 2.89 Å and 4 Ba at 3.66 Å", "Pd2": "3 Ga (2 at 2.51 and 1 at 2.75 Å), 3 Pd (2 at 2.84 and 1 at 2.89 Å) and 5 Ba (2 at 3.27, 1 at 3.31 and 2 at 3.84 Å)", "Ga": "5 Pd (2 at 2.51, 2 at 2.65 and 1 at 2.75 Å), 1 Ga at 3.33 Å and 4 Ba (1 at 3.36, 2 at 3.47 and 1 at 3.55 Å)"}, "lowest_mixture_of_other_formulas": [{"formula": "BaPd2Ga", "space_group": "Pmmn", "share_of_atoms": 0.571, "formation_energy_eV_per_atom": -0.732, "structure_is_from": "Alexandria"}, {"formula": "BaPdGa", "space_group": "P2_13", "share_of_atoms": 0.429, "formation_energy_eV_per_atom": -0.705, "structure_is_from": "Alexandria"}], "energy_above_that_mixture_meV_per_atom": 97}, "structure": {"cell": {"a": 12.254, "b": 4.111, "c": 7.471, "beta": 116.93}, "sites": [["Ba", "4i", 0.3654, 0, 0.2543], ["Pd", "2a", 0, 0, 0], ["Pd", "4i", 0.1602, 0, 0.4271], ["Ga", "4i", 0.3722, 0, 0.7838]], "relaxed_in": "r²SCAN", "before_relaxation": {"source": "a calculated one from the Alexandria database", "space_group": "C2/m", "cell": {"a": 12.231, "b": 4.136, "c": 7.599, "beta": 116.8}, "sites": [["Ba", "4i", 0.3682, 0, 0.2509], ["Pd", "2a", 0, 0, 0], ["Pd", "4i", 0.1583, 0, 0.4261], ["Ga", "4i", 0.3679, 0, 0.7835]]}}, "notes_on_the_results": {"notes": ["No lower state came from starting with parallel spins."]}, "run_times": {"relaxation_and_ground_state": ["The learned potential PET-MAD, first guess at the structure, which DFT may not use (7 atoms): 16 s on 4 vCPUs (AMD EPYC).", "r²SCAN single point, 4 runs (7 atoms): from 11 s (200 k-points, light settings) to 34 s (200 k-points, spin-polarised, light settings) on 4 vCPUs, summing to 86 s.", "r²SCAN single point (7 atoms, 576 k-points): 9 s on 16 vCPUs (AMD EPYC).", "r²SCAN relaxation (7 atoms, 225 k-points, 6 steps): 7 s on 16 vCPUs (AMD EPYC).", "r²SCAN single point with band energies (7 atoms, 288 k-points, bands at 386 k-points): 30 s on 16 vCPUs (Intel Xeon).", "Together these used 19 vCPU-minutes."]}}